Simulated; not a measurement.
{"series": "the step X–H + H₂O → X–OH + H₂ (X is the site's own atom), at the dangling bonds in a stack of Al₂O₃ on Ge(001)", "what_changes": "the site", "about": "These values are gathered from the members' own records, and the series may have further members that aren't given here. A pair of members is compared in the methods that have both. The methods disagree on it if two put it in opposite orders, each by more than any stated margin, and it's otherwise too close to tell if one is within that margin. Signs are counted likewise. A percentage is null where the mean size is within the margin. Agreement between methods doesn't show that they're right.", "quantities": [{"quantity": "the barrier from the start, in eV", "methods_and_checks": ["Plane-wave PAW DFT, with waves that fade out about a cutoff of 510 eV and end at 561, the one k-point (¼, ¼, ¼) and 0.01 eV of Gaussian smearing. A learned potential proposed each route, and r²SCAN and HSE06 each relaxed its ends and its elastic band, unless a member's note says otherwise. The other hybrids are single points on HSE06's path, and the other functionals on r²SCAN's. Each member has its own lowest route, so the partner atoms can differ, as well as what the series changes. A route has a start and an end. Each is this route's own local minimum, with the reactants or the products side by side, and their lowest form can lie well under it. Against 10 measured activation energies of H₂'s reaction with dangling bonds and of the H's loss, with zero-point terms, HSE06 was 0.35 eV off on average (16% of their size). That missed our marks, but beat predicting no change between like cases. The others' mean misses were: HISS 0.36 eV (17%), r²SCAN 0.39 eV (18%). At the Si and Ge of a channel, its barriers counted from H₂ in the gas were on average 0.33 eV too low (21%), and its energies to free an H atom 0.48 eV too high (18%). Some of the measured barriers count from H₂ dissolved in the oxide, which could move that first error by 0.1 eV (6%) either way. Those are all in Si, SiGe, SiC or SiO₂, and no other material's, passivant's or step's energy was checked. "], "members": [{"member": "a dangling bond on Ge, backed by three Ge, at H104, 0.7 Å into the Ge from interface 1, the upper (001) face of Ge under Al₂O₃", "note": "In HSE06 and r²SCAN the program warned that an end may lie above its minimum, which would make the barrier from it too low. In HSE06 the path from the end has to climb at least 1.60 eV out of a well past the top, which is more than its barrier. So no rate is given that way. In HSE06 the path passes a well of at least 1.60 eV, so it is more than one step, and only one of its tops was climbed. In HSE06 the path dips at least 1.60 eV under its start on that side of the top, so the barrier from that dip is higher. In r²SCAN the path from the end has to climb at least 1.52 eV out of a well past the top, which is more than its barrier. So no rate is given that way. In r²SCAN the path passes a well of at least 1.52 eV, so it is more than one step, and only one of its tops was climbed. In r²SCAN the path dips at least 1.52 eV under its start on that side of the top, so the barrier from that dip is higher.", "HSE06": 1.2, "HISS": 1.33, "r²SCAN": 1.12, "r²SCAN+rVV10": 1.12, "RPBE": 1.1}, {"member": "a dangling bond on Ge, backed by two Ge and one O, at H114, 0.3 Å into the Ge from interface 2, the lower (001) face of Ge under Al₂O₃", "note": "The two paths differ in whether O166–Al183 changes, so some of the functionals' spread may come from that.", "HSE06": 1.76, "HISS": 1.94, "r²SCAN": 1.67, "r²SCAN+rVV10": 1.67, "RPBE": 1.63}], "agreement": {"margin": 0.05, "all methods": {"on_each_member's_sign": {"agree": 2, "disagree": 0}, "on_each_pair's_order": {"agree": 1, "disagree": 0}}, "HISS against HSE06": {"on_each_member's_sign": {"agree": 2, "disagree": 0}, "on_each_pair's_order": {"agree": 1, "disagree": 0}, "mean_difference": 0.155, "mean_absolute_difference_as_percent_of_the_mean_size": 10.5, "mean_absolute_difference_in_changes_between_members_as_percent_of_their_mean_size": 8.9}, "r²SCAN against HSE06": {"on_each_member's_sign": {"agree": 2, "disagree": 0}, "on_each_pair's_order": {"agree": 1, "disagree": 0}, "mean_difference": -0.085, "mean_absolute_difference_as_percent_of_the_mean_size": 5.7, "mean_absolute_difference_in_changes_between_members_as_percent_of_their_mean_size": 1.8}, "r²SCAN+rVV10 against HSE06": {"on_each_member's_sign": {"agree": 2, "disagree": 0}, "on_each_pair's_order": {"agree": 1, "disagree": 0}, "mean_difference": -0.085, "mean_absolute_difference_as_percent_of_the_mean_size": 5.7, "mean_absolute_difference_in_changes_between_members_as_percent_of_their_mean_size": 1.8}, "RPBE against HSE06": {"on_each_member's_sign": {"agree": 2, "disagree": 0}, "on_each_pair's_order": {"agree": 1, "disagree": 0}, "mean_difference": -0.115, "mean_absolute_difference_as_percent_of_the_mean_size": 7.8, "mean_absolute_difference_in_changes_between_members_as_percent_of_their_mean_size": 5.4}}}, {"quantity": "the reverse barrier, in eV", "methods_and_checks": ["Plane-wave PAW DFT, with waves that fade out about a cutoff of 510 eV and end at 561, the one k-point (¼, ¼, ¼) and 0.01 eV of Gaussian smearing. A learned potential proposed each route, and r²SCAN and HSE06 each relaxed its ends and its elastic band, unless a member's note says otherwise. The other hybrids are single points on HSE06's path, and the other functionals on r²SCAN's. Each member has its own lowest route, so the partner atoms can differ, as well as what the series changes. A route has a start and an end. Each is this route's own local minimum, with the reactants or the products side by side, and their lowest form can lie well under it. Against 10 measured activation energies of H₂'s reaction with dangling bonds and of the H's loss, with zero-point terms, HSE06 was 0.35 eV off on average (16% of their size). That missed our marks, but beat predicting no change between like cases. The others' mean misses were: HISS 0.36 eV (17%), r²SCAN 0.39 eV (18%). At the Si and Ge of a channel, its barriers counted from H₂ in the gas were on average 0.33 eV too low (21%), and its energies to free an H atom 0.48 eV too high (18%). Some of the measured barriers count from H₂ dissolved in the oxide, which could move that first error by 0.1 eV (6%) either way. Those are all in Si, SiGe, SiC or SiO₂, and no other material's, passivant's or step's energy was checked. "], "members": [{"member": "a dangling bond on Ge, backed by three Ge, at H104, 0.7 Å into the Ge from interface 1, the upper (001) face of Ge under Al₂O₃", "note": "In HSE06 and r²SCAN the program warned that an end may lie above its minimum, which would make the barrier from it too low. In HSE06 the path from the end has to climb at least 1.60 eV out of a well past the top, which is more than its barrier. So no rate is given that way. In HSE06 the path passes a well of at least 1.60 eV, so it is more than one step, and only one of its tops was climbed. In HSE06 the path dips at least 1.60 eV under its start on that side of the top, so the barrier from that dip is higher. In r²SCAN the path from the end has to climb at least 1.52 eV out of a well past the top, which is more than its barrier. So no rate is given that way. In r²SCAN the path passes a well of at least 1.52 eV, so it is more than one step, and only one of its tops was climbed. In r²SCAN the path dips at least 1.52 eV under its start on that side of the top, so the barrier from that dip is higher.", "HSE06": 0.96, "HISS": 1.1, "r²SCAN": 0.96, "r²SCAN+rVV10": 0.97, "RPBE": 0.94}, {"member": "a dangling bond on Ge, backed by two Ge and one O, at H114, 0.3 Å into the Ge from interface 2, the lower (001) face of Ge under Al₂O₃", "note": "The two paths differ in whether O166–Al183 changes, so some of the functionals' spread may come from that.", "HSE06": 0.81, "HISS": 0.96, "r²SCAN": 0.75, "r²SCAN+rVV10": 0.73, "RPBE": 0.66}], "agreement": {"margin": 0.05, "all methods": {"on_each_member's_sign": {"agree": 2, "disagree": 0}, "on_each_pair's_order": {"agree": 1, "disagree": 0}}, "HISS against HSE06": {"on_each_member's_sign": {"agree": 2, "disagree": 0}, "on_each_pair's_order": {"agree": 1, "disagree": 0}, "mean_difference": 0.145, "mean_absolute_difference_as_percent_of_the_mean_size": 16.4, "mean_absolute_difference_in_changes_between_members_as_percent_of_their_mean_size": 6.7}, "r²SCAN against HSE06": {"on_each_member's_sign": {"agree": 2, "disagree": 0}, "on_each_pair's_order": {"agree": 1, "disagree": 0}, "mean_difference": -0.03, "mean_absolute_difference_as_percent_of_the_mean_size": 3.4, "mean_absolute_difference_in_changes_between_members_as_percent_of_their_mean_size": 40.0}, "r²SCAN+rVV10 against HSE06": {"on_each_member's_sign": {"agree": 2, "disagree": 0}, "on_each_pair's_order": {"agree": 1, "disagree": 0}, "mean_difference": -0.035, "mean_absolute_difference_as_percent_of_the_mean_size": 5.1, "mean_absolute_difference_in_changes_between_members_as_percent_of_their_mean_size": 60.0}, "RPBE against HSE06": {"on_each_member's_sign": {"agree": 2, "disagree": 0}, "on_each_pair's_order": {"agree": 1, "disagree": 0}, "mean_difference": -0.085, "mean_absolute_difference_as_percent_of_the_mean_size": 9.6, "mean_absolute_difference_in_changes_between_members_as_percent_of_their_mean_size": 86.7}}}, {"quantity": "the reaction energy, in eV", "methods_and_checks": ["Plane-wave PAW DFT, with waves that fade out about a cutoff of 510 eV and end at 561, the one k-point (¼, ¼, ¼) and 0.01 eV of Gaussian smearing. A learned potential proposed each route, and r²SCAN and HSE06 each relaxed its ends and its elastic band, unless a member's note says otherwise. The other hybrids are single points on HSE06's path, and the other functionals on r²SCAN's. Each member has its own lowest route, so the partner atoms can differ, as well as what the series changes. A route has a start and an end. Each is this route's own local minimum, with the reactants or the products side by side, and their lowest form can lie well under it. Against 10 measured activation energies of H₂'s reaction with dangling bonds and of the H's loss, with zero-point terms, HSE06 was 0.35 eV off on average (16% of their size). That missed our marks, but beat predicting no change between like cases. The others' mean misses were: HISS 0.36 eV (17%), r²SCAN 0.39 eV (18%). At the Si and Ge of a channel, its barriers counted from H₂ in the gas were on average 0.33 eV too low (21%), and its energies to free an H atom 0.48 eV too high (18%). Some of the measured barriers count from H₂ dissolved in the oxide, which could move that first error by 0.1 eV (6%) either way. Those are all in Si, SiGe, SiC or SiO₂, and no other material's, passivant's or step's energy was checked. "], "members": [{"member": "a dangling bond on Ge, backed by three Ge, at H104, 0.7 Å into the Ge from interface 1, the upper (001) face of Ge under Al₂O₃", "note": "In HSE06 and r²SCAN the program warned that an end may lie above its minimum, which would make the barrier from it too low. In HSE06 the path from the end has to climb at least 1.60 eV out of a well past the top, which is more than its barrier. So no rate is given that way. In HSE06 the path passes a well of at least 1.60 eV, so it is more than one step, and only one of its tops was climbed. In HSE06 the path dips at least 1.60 eV under its start on that side of the top, so the barrier from that dip is higher. In r²SCAN the path from the end has to climb at least 1.52 eV out of a well past the top, which is more than its barrier. So no rate is given that way. In r²SCAN the path passes a well of at least 1.52 eV, so it is more than one step, and only one of its tops was climbed. In r²SCAN the path dips at least 1.52 eV under its start on that side of the top, so the barrier from that dip is higher.", "HSE06": 0.24, "HISS": 0.23, "r²SCAN": 0.16, "r²SCAN+rVV10": 0.15, "RPBE": 0.16}, {"member": "a dangling bond on Ge, backed by two Ge and one O, at H114, 0.3 Å into the Ge from interface 2, the lower (001) face of Ge under Al₂O₃", "note": "The two paths differ in whether O166–Al183 changes, so some of the functionals' spread may come from that.", "HSE06": 0.95, "HISS": 0.99, "r²SCAN": 0.92, "r²SCAN+rVV10": 0.94, "RPBE": 0.97}], "agreement": {"margin": 0.05, "all methods": {"on_each_member's_sign": {"agree": 2, "disagree": 0}, "on_each_pair's_order": {"agree": 1, "disagree": 0}}, "HISS against HSE06": {"on_each_member's_sign": {"agree": 2, "disagree": 0}, "on_each_pair's_order": {"agree": 1, "disagree": 0}, "mean_difference": 0.015, "mean_absolute_difference_as_percent_of_the_mean_size": 4.2, "mean_absolute_difference_in_changes_between_members_as_percent_of_their_mean_size": 7.0}, "r²SCAN against HSE06": {"on_each_member's_sign": {"agree": 2, "disagree": 0}, "on_each_pair's_order": {"agree": 1, "disagree": 0}, "mean_difference": -0.055, "mean_absolute_difference_as_percent_of_the_mean_size": 9.2, "mean_absolute_difference_in_changes_between_members_as_percent_of_their_mean_size": 7.0}, "r²SCAN+rVV10 against HSE06": {"on_each_member's_sign": {"agree": 2, "disagree": 0}, "on_each_pair's_order": {"agree": 1, "disagree": 0}, "mean_difference": -0.05, "mean_absolute_difference_as_percent_of_the_mean_size": 8.4, "mean_absolute_difference_in_changes_between_members_as_percent_of_their_mean_size": 11.3}, "RPBE against HSE06": {"on_each_member's_sign": {"agree": 2, "disagree": 0}, "on_each_pair's_order": {"agree": 1, "disagree": 0}, "mean_difference": -0.03, "mean_absolute_difference_as_percent_of_the_mean_size": 8.4, "mean_absolute_difference_in_changes_between_members_as_percent_of_their_mean_size": 14.1}}}, {"quantity": "the top's height over the separated reactants, with the site neutral, any molecule in the gas and any carrier at the band edge of Ge, in eV", "methods_and_checks": ["Plane-wave PAW DFT, with waves that fade out about a cutoff of 510 eV and end at 561, the one k-point (¼, ¼, ¼) and 0.01 eV of Gaussian smearing. A learned potential proposed each route, and r²SCAN and HSE06 each relaxed its ends and its elastic band, unless a member's note says otherwise. The other hybrids are single points on HSE06's path, and the other functionals on r²SCAN's. Each member has its own lowest route, so the partner atoms can differ, as well as what the series changes. A route has a start and an end. Each is this route's own local minimum, with the reactants or the products side by side, and their lowest form can lie well under it. Against 10 measured activation energies of H₂'s reaction with dangling bonds and of the H's loss, with zero-point terms, HSE06 was 0.35 eV off on average (16% of their size). That missed our marks, but beat predicting no change between like cases. The others' mean misses were: HISS 0.36 eV (17%), r²SCAN 0.39 eV (18%). At the Si and Ge of a channel, its barriers counted from H₂ in the gas were on average 0.33 eV too low (21%), and its energies to free an H atom 0.48 eV too high (18%). Some of the measured barriers count from H₂ dissolved in the oxide, which could move that first error by 0.1 eV (6%) either way. Those are all in Si, SiGe, SiC or SiO₂, and no other material's, passivant's or step's energy was checked. "], "members": [{"member": "a dangling bond on Ge, backed by three Ge, at H104, 0.7 Å into the Ge from interface 1, the upper (001) face of Ge under Al₂O₃", "note": "In HSE06 and r²SCAN the program warned that an end may lie above its minimum, which would make the barrier from it too low. In HSE06 the path from the end has to climb at least 1.60 eV out of a well past the top, which is more than its barrier. So no rate is given that way. In HSE06 the path passes a well of at least 1.60 eV, so it is more than one step, and only one of its tops was climbed. In HSE06 the path dips at least 1.60 eV under its start on that side of the top, so the barrier from that dip is higher. In r²SCAN the path from the end has to climb at least 1.52 eV out of a well past the top, which is more than its barrier. So no rate is given that way. In r²SCAN the path passes a well of at least 1.52 eV, so it is more than one step, and only one of its tops was climbed. In r²SCAN the path dips at least 1.52 eV under its start on that side of the top, so the barrier from that dip is higher.", "HSE06": 1.71, "HISS": 1.79, "r²SCAN": 1.37, "r²SCAN+rVV10": 1.14, "RPBE": 2.09}, {"member": "a dangling bond on Ge, backed by two Ge and one O, at H114, 0.3 Å into the Ge from interface 2, the lower (001) face of Ge under Al₂O₃", "note": "The two paths differ in whether O166–Al183 changes, so some of the functionals' spread may come from that.", "HSE06": 2.24, "HISS": 2.33, "r²SCAN": 1.87, "r²SCAN+rVV10": 1.62, "RPBE": 2.62}], "agreement": {"margin": 0.05, "all methods": {"on_each_member's_sign": {"agree": 2, "disagree": 0}, "on_each_pair's_order": {"agree": 1, "disagree": 0}}, "HISS against HSE06": {"on_each_member's_sign": {"agree": 2, "disagree": 0}, "on_each_pair's_order": {"agree": 1, "disagree": 0}, "mean_difference": 0.085, "mean_absolute_difference_as_percent_of_the_mean_size": 4.3, "mean_absolute_difference_in_changes_between_members_as_percent_of_their_mean_size": 1.9}, "r²SCAN against HSE06": {"on_each_member's_sign": {"agree": 2, "disagree": 0}, "on_each_pair's_order": {"agree": 1, "disagree": 0}, "mean_difference": -0.355, "mean_absolute_difference_as_percent_of_the_mean_size": 18.0, "mean_absolute_difference_in_changes_between_members_as_percent_of_their_mean_size": 5.7}, "r²SCAN+rVV10 against HSE06": {"on_each_member's_sign": {"agree": 2, "disagree": 0}, "on_each_pair's_order": {"agree": 1, "disagree": 0}, "mean_difference": -0.595, "mean_absolute_difference_as_percent_of_the_mean_size": 30.1, "mean_absolute_difference_in_changes_between_members_as_percent_of_their_mean_size": 9.4}, "RPBE against HSE06": {"on_each_member's_sign": {"agree": 2, "disagree": 0}, "on_each_pair's_order": {"agree": 1, "disagree": 0}, "mean_difference": 0.38, "mean_absolute_difference_as_percent_of_the_mean_size": 19.2, "mean_absolute_difference_in_changes_between_members_as_percent_of_their_mean_size": 0.0}}}]}